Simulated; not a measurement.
{"formula": "Ca2Pt4Al3Ge", "space_group": "P-4m2", "property": "electric field gradients and quadrupole couplings", "method": {"name": "r²SCAN", "program": "dft", "known_error": "These runs use's own PAW data, which differ from the ground state's."}, "notes": ["The gradients are for atoms at rest. Vzz is the tensor's principal value of largest size. A coupling is the size of eQVzz/h, for the isotope's tabulated quadrupole moment Q (Stone, IAEA, INDC(NDS)-0833, 2021). A site's number counts its element's sites in the structure's order.", "Spin–orbit coupling is left out, which can move the gradients at and beside Pt. In our tests it moved some heavy elements' by next to nothing, and Bi's in Bi₂Se₃ by over half."], "caution": "Some of these results are doubtful; see the notes after them.", "structure": {"cell": {"a": 4.299, "c": 10.094}, "sites": [["Ca", "2g", 0, 0.5, 0.2496], ["Pt", "1a", 0, 0, 0], ["Pt", "1b", 0.5, 0.5, 0], ["Pt", "2g", 0, 0.5, 0.631], ["Al", "1c", 0.5, 0.5, 0.5], ["Al", "2g", 0, 0.5, 0.8738], ["Ge", "1d", 0, 0, 0.5]], "relaxed_in": "r²SCAN", "starting_structure": "a calculated one from the Alexandria database"}, "values": {"sites": {"Ca": {"Vzz_1e21_V_per_m2": 1.24, "asymmetry": 0.5, "isotope": "43Ca", "quadrupole_coupling_size_MHz": 1.22, "highest_NQR_line_MHz": 0.255}, "Pt1": {"Vzz_1e21_V_per_m2": 16.5, "asymmetry": 0.0, "Vzz_axis": "along c"}, "Pt2": {"Vzz_1e21_V_per_m2": 16.4, "asymmetry": 0.0, "Vzz_axis": "along c"}, "Pt3": {"Vzz_1e21_V_per_m2": 9.5, "asymmetry": 0.56, "Vzz_axis": "at right angles to c"}, "Al1": {"Vzz_1e21_V_per_m2": -0.54, "asymmetry": 0.0, "isotope": "27Al", "quadrupole_coupling_size_MHz": 1.92, "highest_NQR_line_MHz": 0.575}, "Al2": {"Vzz_1e21_V_per_m2": -1.61, "asymmetry": 0.06, "isotope": "27Al", "quadrupole_coupling_size_MHz": 5.69, "highest_NQR_line_MHz": 1.71}, "Ge": {"Vzz_1e21_V_per_m2": -2.13, "asymmetry": 0.0, "isotope": "73Ge", "quadrupole_coupling_size_MHz": 10.1, "highest_NQR_line_MHz": 1.68}}}, "ground_state": {"method": "r²SCAN", "program": "dft", "energy_above_hull_meV_per_atom": 43, "magnetic_order": "none"}, "notes_on_the_results": {"notes": ["By Löwdin's projections in the DFT code, Pt1's d orbitals hold 9.10 electrons, and dxy + dx²−y² − (dxz + dyz)/2 − dz² is −0.10, with z along the axis of Vzz; Pt2's d orbitals hold 9.10 electrons, and dxy + dx²−y² − (dxz + dyz)/2 − dz² is −0.10, with z along the axis of Vzz; Pt3's d orbitals hold 9.06 electrons, and dxy + dx²−y² − (dxz + dyz)/2 − dz² is −0.01, with z along the axis of Vzz. These counts move charge from anions to cations, so they compare only between sites with like neighbours, and to about 0.03 electron. A positive imbalance makes Vzz more positive, but uneven p orbitals, which aren't counted, often outweigh it.", "The gradient at Pt1, Pt2 and Pt3 is what is left of large parts that cancel.", "At Ca, Al1, Al2 and Ge, a coarser mesh of k-points may change the gradient by up to a quarter, or by 0.04 × 10²¹ V/m² where it is small.", "We haven't compared a gradient at Pt1, Pt2 and Pt3 with measurement, so the known error doesn't cover it."]}, "run_times": {"this_property": ["r²SCAN single point with electric field gradients (10 atoms, 2,250 k-points): 1.9 min on 4 vCPUs (Intel Xeon).", "r²SCAN single point with electric field gradients on a coarser k-mesh as a check (10 atoms, 968 k-points): 29 s on 4 vCPUs (AMD EPYC).", "r²SCAN single point (10 atoms, 486 k-points): 28 s on 4 vCPUs (AMD EPYC).", "Together these used 11 vCPU-minutes."]}}